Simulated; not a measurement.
{"material": "TiN(001) on Sc₂Si₂O₇(111) (thortveitite structure)", "family": "metal films on oxides and halides", "design": {"metal": "TiN(001)", "substrate": "Sc2Si2O7(111)"}, "interface": "TiN(001) on Sc₂Si₂O₇(111) (thortveitite structure)", "metal_structure": "rock salt", "model": "A clean film on a clean face, at 0 K. It is strained to a common cell with at least six of its atoms to a layer, and never to a smaller one or a multiple of that, even where the two lattices match, so it usually meets the face at many different sites. The work of adhesion is the work to part them, or twice the metal's surface energy if that is less. The contact angle follows from it by the Young–Dupré equation.", "method": "r²SCAN+rVV10 with PAW at 450 eV, in the DFT code. The learned potential PET-MAD searched for the face's reconstruction and the film's placing, and DFT relaxed the lowest that it found, with the ceramic's lower half held and the film's outer layers rigid. There is no dipole correction. Each material's crystal and surface energy, and an insulator's band edges, were calculated once beforehand, and aren't among this design's timed runs.", "check_against_measurements": {"summary": "The work of adhesion was compared with published wetting, mostly read at second hand (Harding 1970, Ogino 1973, Li 1992, Gladkikh 2015, and others). Nearly all is of liquid drops, whose works were divided by 0.78, the median ratio of the liquids' measured tensions to the calculated surface energies. On 46 pairs, changes were 0.73 J/m² off, against 0.84 for predicting none, but changes of substrate alone were no better than predicting none, and Fe, Co and Ni on silica came out about 1 J/m² too low. So the least change is supported only for a change of metal. A single contact angle, fitted to all pairs, does better, at 0.60. Pairs that reacted in the laboratory were left out, though some are allowed here, such as Ti on MgO. The angle was not scored, and the height and the barrier are unchecked. Three pairs that were found later, on Y₂O₃ and BaTiO₃, were missed by 0.4 to 0.6 J/m², and leave those figures nearly as they are. Only 16 of the listed crystals were compared, so the rest are unchecked, as are films of Sb, Bi and compounds.", "properties": {"work of adhesion": {"bar": "missed, with an error in a change of 0.73 J/m² where at most 0.45 was allowed, and 73% of signs right where 80% were needed", "least_change_taken_as_resolved": "0.8 J/m²"}}, "failed": {"a work of adhesion's change between two substrates": "an error in a change of 0.68 J/m², against a bar of 0.45 and 0.60 for predicting no change"}}, "warnings": ["The film is perfectly ordered, and none of its elements is let gather at a face. Its contact angle is only formal."], "work_of_adhesion_J_per_m2": 1.01, "work_to_part_J_per_m2": 1.01, "work_to_part_before_sides_relax_J_per_m2": 1.43, "work_to_part_by_PET_MAD_J_per_m2": 0.75, "given_back_as_sides_relax_J_per_m2": {"film": 0.15, "ceramic": 0.27}, "contact_angle_degrees": 116, "metal_surface_energy_J_per_m2": 1.78, "ceramic_surface_energy_mean_of_both_faces_J_per_m2": 1.45, "first_layer_above_highest_ceramic_atom_angstrom": 2.03, "first_layer_to_nearest_ceramic_atom": {"N–O": {"least_angstrom": 2.64, "mean_angstrom": 2.83, "film_atoms": 9, "film_atoms_near_the_least": 7, "near_means_within_angstrom": 0.35}, "N–Sc": {"least_angstrom": 2.25, "mean_angstrom": 3.47, "film_atoms": 9, "film_atoms_near_the_least": 2, "near_means_within_angstrom": 0.35}, "N–Si": {"least_angstrom": 2.76, "mean_angstrom": 3.55, "film_atoms": 9, "film_atoms_near_the_least": 1, "near_means_within_angstrom": 0.35}, "Ti–O": {"least_angstrom": 2.13, "mean_angstrom": 2.66, "film_atoms": 9, "film_atoms_near_the_least": 4, "near_means_within_angstrom": 0.35}, "Ti–Sc": {"least_angstrom": 2.94, "mean_angstrom": 3.51, "film_atoms": 9, "film_atoms_near_the_least": 4, "near_means_within_angstrom": 0.35}, "Ti–Si": {"least_angstrom": 3.25, "mean_angstrom": 3.53, "film_atoms": 9, "film_atoms_near_the_least": 5, "near_means_within_angstrom": 0.35}}, "in_the_top_angstrom_of_a_cell_of_the_bare_face": "4 O, 1 Sc and 1 Si", "area_angstrom2": 80.3, "film_principal_strains": [0.0249, -0.0242], "angle_as_laid_between_film_shortest_in_plane_bond_and_face_shortest_repeat_degrees": 11.6, "k_mesh": [3, 3, 1], "electron_barrier_with_HSE06_edges_eV": 1.15, "ceramic_HSE06_gap_on_its_mesh_eV": 6.42, "barrier_range_over_the_middle_atoms_eV": 0.73, "barrier_definition": "The bulk's HSE06 conduction edge, lined up on the electrostatic potential at the slab's middle atoms, less the slab's r²SCAN+rVV10 Fermi level. The range is the span of those atoms' line-ups. That span is between single sites of a thin, relaxed slab, and isn't the mean's error. In 173 test designs the innermost atoms alone moved the mean by at most about 0.25 eV.", "bulk_HSE06_and_r2SCAN_edges_seconds_on_16_CPUs": 15, "crystals": ["Sc₂Si₂O₇ is indexed in C2/m, with a = 6.503 Å, b = 8.477 Å, c = 4.677 Å, β = 102.8°, as DFT relaxed it. It started from the Crystallography Open Database's entry 1528085, which PET-MAD relaxed first."], "structure_relaxed_by_PET_MAD": {"cell_angstrom": [[4.586, 7.52, 0.0], [-6.097, 7.52, 0.0], [0.0, 0.0, 27.712]], "elements": ["O", "O", "O", "O", "Sc", "Sc", "Si", "Si", "O", "O", "O", "O", "O", "O", "Si", "Si", "Sc", "Sc", "O", "O", "O", "O", "O", "O", "O", "O", "Sc", "Sc", "Si", "Si", "O", "O", "O", "O", "O", "O", "Si", "Si", "Sc", "Sc", "O", "O", "O", "O", "O", "O", "O", "O", "Sc", "Sc", "Si", "Si", "O", "O", "O", "O", "O", "O", "Si", "Si", "Sc", "Sc", "O", "O", "O", "O", "Ti", "Ti", "Ti", "Ti", "Ti", "Ti", "Ti", "Ti", "Ti", "N", "N", "N", "N", "N", "N", "N", "N", "N", "Ti", "Ti", "Ti", "Ti", "Ti", "Ti", "Ti", "Ti", "Ti", "N", "N", "N", "N", "N", "N", "N", "N", "N", "Ti", "Ti", "Ti", "Ti", "Ti", "Ti", "Ti", "Ti", "Ti", "N", "N", "N", "N", "N", "N", "N", "N", "N", "Ti", "Ti", "Ti", "Ti", "Ti", "Ti", "Ti", "Ti", "Ti", "N", "N", "N", "N", "N", "N", "N", "N", "N"], "positions_angstrom": [[1.073, 7.024, 5.5], [-4.269, 7.024, 5.5], [0.232, 3.63, 5.749], [-0.524, 11.15, 5.749], [1.671, 4.913, 6.073], [-3.671, 4.913, 6.073], [-3.128, 7.785, 6.412], [2.214, 7.785, 6.412], [3.117, 6.454, 6.745], [-2.225, 6.454, 6.745], [-1.852, 8.841, 6.229], [3.49, 8.841, 6.229], [-3.072, 11.149, 6.473], [-2.317, 3.629, 6.473], [-1.64, 10.488, 6.692], [-0.884, 2.968, 6.692], [-0.407, 7.149, 7.118], [-5.749, 7.149, 7.118], [-4.136, 8.476, 7.489], [1.205, 8.476, 7.489], [0.692, 5.547, 7.778], [-0.064, 13.067, 7.778], [-0.398, 2.961, 8.274], [-1.153, 10.481, 8.274], [-0.903, 7.796, 9.023], [-0.147, 0.275, 9.023], [-4.848, 9.473, 9.075], [0.494, 9.473, 9.075], [1.313, 5.262, 9.255], [-4.029, 5.262, 9.255], [2.206, 3.898, 9.331], [-3.136, 3.898, 9.331], [2.259, 6.495, 9.672], [-3.083, 6.495, 9.672], [-3.019, 9.045, 10.128], [2.343, 9.078, 10.036], [-2.115, 7.696, 10.094], [3.214, 7.718, 10.073], [-2.105, 10.921, 10.096], [-1.325, 3.429, 10.116], [0.071, 5.136, 10.32], [-0.755, 12.612, 10.214], [0.295, 2.423, 11.08], [-0.47, 10.022, 11.116], [3.794, 7.374, 11.586], [-1.534, 7.355, 11.588], [-2.846, 11.849, 11.758], [-1.909, 4.362, 11.868], [-0.382, 5.808, 12.175], [-1.233, 13.258, 12.035], [0.586, 2.347, 12.697], [0.055, 9.75, 12.64], [-4.309, 8.88, 13.08], [1.326, 8.819, 12.582], [1.085, 3.865, 13.24], [0.565, 11.225, 13.386], [1.488, 6.22, 12.893], [-3.959, 6.152, 12.504], [2.387, 4.863, 13.021], [-2.994, 4.919, 12.929], [-2.687, 7.874, 13.355], [2.773, 7.881, 13.332], [-1.056, 9.091, 13.645], [-0.739, 2.024, 13.589], [3.736, 5.472, 13.793], [-1.948, 5.846, 13.827], [0.689, 11.17, 15.91], [2.299, 13.596, 15.914], [-0.315, 15.345, 15.964], [-2.798, 17.064, 15.895], [3.778, 16.238, 15.832], [1.214, 17.851, 16.019], [-1.298, 19.509, 16.027], [-1.859, 12.847, 15.862], [0.17, 22.011, 16.058], [3.238, 18.297, 15.861], [0.2, 13.252, 15.786], [-2.374, 14.962, 15.734], [1.236, 9.068, 15.761], [1.728, 15.741, 15.685], [-0.784, 17.439, 15.921], [2.767, 11.558, 15.864], [0.692, 19.929, 15.88], [4.308, 14.079, 15.872], [1.208, 9.091, 17.948], [2.726, 11.574, 17.991], [0.199, 13.253, 17.947], [-2.336, 14.933, 17.955], [4.248, 14.121, 18.001], [1.75, 15.733, 17.935], [-0.816, 17.405, 18.018], [3.274, 18.275, 17.982], [0.742, 19.94, 18.016], [0.708, 11.167, 17.961], [2.238, 13.661, 17.977], [-0.296, 15.333, 17.963], [-2.848, 17.012, 17.959], [3.765, 16.188, 17.938], [1.233, 17.838, 17.991], [-1.314, 19.52, 18.0], [-1.829, 12.841, 17.954], [0.209, 22.032, 18.008], [0.712, 11.166, 20.099], [2.24, 13.672, 20.099], [-0.302, 15.344, 20.099], [-2.844, 17.015, 20.099], [3.769, 16.179, 20.099], [1.227, 17.85, 20.099], [-1.315, 19.521, 20.099], [-1.831, 12.837, 20.099], [0.214, 22.028, 20.099], [3.262, 18.268, 20.099], [0.205, 13.255, 20.099], [-2.337, 14.926, 20.099], [1.218, 9.077, 20.099], [1.734, 15.761, 20.099], [-0.808, 17.432, 20.099], [2.747, 11.583, 20.099], [0.72, 19.939, 20.099], [4.276, 14.09, 20.099], [1.218, 9.077, 22.212], [2.747, 11.584, 22.212], [0.205, 13.255, 22.212], [-2.337, 14.926, 22.212], [4.276, 14.09, 22.212], [1.734, 15.761, 22.212], [-0.808, 17.432, 22.212], [3.262, 18.268, 22.212], [0.72, 19.939, 22.212], [0.712, 11.166, 22.212], [2.24, 13.672, 22.212], [-0.302, 15.344, 22.212], [-2.844, 17.015, 22.212], [3.769, 16.179, 22.212], [1.227, 17.85, 22.212], [-1.315, 19.521, 22.212], [-1.831, 12.837, 22.212], [0.214, 22.028, 22.212]]}, "structure_relaxed_by_DFT": {"cell_angstrom": [[4.586, 7.52, 0.0], [-6.097, 7.52, 0.0], [0.0, 0.0, 27.712]], "elements": ["O", "O", "O", "O", "Sc", "Sc", "Si", "Si", "O", "O", "O", "O", "O", "O", "Si", "Si", "Sc", "Sc", "O", "O", "O", "O", "O", "O", "O", "O", "Sc", "Sc", "Si", "Si", "O", "O", "O", "O", "O", "O", "Si", "Si", "Sc", "Sc", "O", "O", "O", "O", "O", "O", "O", "O", "Sc", "Sc", "Si", "Si", "O", "O", "O", "O", "O", "O", "Si", "Si", "Sc", "Sc", "O", "O", "O", "O", "Ti", "Ti", "Ti", "Ti", "Ti", "Ti", "Ti", "Ti", "Ti", "N", "N", "N", "N", "N", "N", "N", "N", "N", "Ti", "Ti", "Ti", "Ti", "Ti", "Ti", "Ti", "Ti", "Ti", "N", "N", "N", "N", "N", "N", "N", "N", "N", "Ti", "Ti", "Ti", "Ti", "Ti", "Ti", "Ti", "Ti", "Ti", "N", "N", "N", "N", "N", "N", "N", "N", "N", "Ti", "Ti", "Ti", "Ti", "Ti", "Ti", "Ti", "Ti", "Ti", "N", "N", "N", "N", "N", "N", "N", "N", "N"], "positions_angstrom": [[1.073, 7.024, 5.5], [-4.269, 7.024, 5.5], [0.232, 3.63, 5.749], [-0.524, 11.15, 5.749], [1.671, 4.913, 6.073], [-3.671, 4.913, 6.073], [-3.128, 7.785, 6.412], [2.214, 7.785, 6.412], [3.117, 6.454, 6.745], [-2.225, 6.454, 6.745], [-1.852, 8.841, 6.229], [3.49, 8.841, 6.229], [-3.072, 11.149, 6.473], [-2.317, 3.629, 6.473], [-1.64, 10.488, 6.692], [-0.884, 2.968, 6.692], [-0.407, 7.149, 7.118], [-5.749, 7.149, 7.118], [-4.136, 8.476, 7.489], [1.205, 8.476, 7.489], [0.692, 5.547, 7.778], [-0.064, 13.067, 7.778], [-0.398, 2.961, 8.274], [-1.153, 10.481, 8.274], [-0.903, 7.796, 9.023], [-0.147, 0.275, 9.023], [-4.848, 9.473, 9.075], [0.494, 9.473, 9.075], [1.313, 5.262, 9.255], [-4.029, 5.262, 9.255], [2.206, 3.898, 9.331], [-3.136, 3.898, 9.331], [2.259, 6.495, 9.672], [-3.083, 6.495, 9.672], [-3.017, 9.042, 10.098], [2.348, 9.079, 10.0], [-2.11, 7.692, 10.111], [3.215, 7.717, 10.094], [-2.099, 10.922, 10.14], [-1.318, 3.433, 10.142], [0.056, 5.135, 10.29], [-0.765, 12.609, 10.195], [0.302, 2.409, 11.026], [-0.446, 9.986, 11.048], [3.813, 7.376, 11.578], [-1.506, 7.356, 11.574], [-2.823, 11.808, 11.786], [-1.902, 4.357, 11.834], [-0.369, 5.81, 12.197], [-1.209, 13.265, 12.056], [0.58, 2.342, 12.657], [0.081, 9.727, 12.591], [-4.326, 8.864, 13.025], [1.345, 8.794, 12.54], [1.054, 3.878, 13.168], [0.548, 11.232, 13.302], [1.502, 6.221, 12.85], [-3.932, 6.162, 12.459], [2.391, 4.864, 13.031], [-2.984, 4.921, 12.895], [-2.685, 7.886, 13.392], [2.794, 7.862, 13.39], [-1.063, 9.123, 13.576], [-0.756, 2.045, 13.518], [3.748, 5.528, 13.747], [-1.915, 5.836, 13.768], [0.695, 11.176, 15.835], [2.293, 13.592, 15.853], [-0.335, 15.37, 15.856], [-2.811, 17.112, 15.82], [3.782, 16.27, 15.754], [1.213, 17.874, 15.919], [-1.302, 19.493, 15.93], [-1.831, 12.824, 15.802], [0.154, 22.0, 15.949], [3.243, 18.304, 15.805], [0.196, 13.26, 15.714], [-2.38, 14.984, 15.671], [1.238, 9.073, 15.692], [1.73, 15.746, 15.607], [-0.781, 17.441, 15.85], [2.758, 11.571, 15.799], [0.685, 19.933, 15.783], [4.295, 14.09, 15.816], [1.212, 9.083, 17.855], [2.729, 11.594, 17.912], [0.198, 13.282, 17.859], [-2.342, 14.942, 17.856], [4.252, 14.133, 17.919], [1.756, 15.74, 17.814], [-0.812, 17.407, 17.936], [3.275, 18.275, 17.91], [0.738, 19.959, 17.92], [0.708, 11.179, 17.877], [2.239, 13.671, 17.906], [-0.297, 15.348, 17.869], [-2.85, 17.028, 17.878], [3.769, 16.201, 17.864], [1.231, 17.856, 17.894], [-1.313, 19.526, 17.905], [-1.828, 12.847, 17.875], [0.208, 22.04, 17.913], [0.712, 11.176, 20.014], [2.241, 13.683, 20.014], [-0.301, 15.354, 20.014], [-2.843, 17.025, 20.014], [3.77, 16.189, 20.014], [1.228, 17.86, 20.014], [-1.314, 19.532, 20.014], [-1.83, 12.847, 20.014], [0.214, 22.038, 20.014], [3.263, 18.278, 20.014], [0.205, 13.265, 20.014], [-2.337, 14.936, 20.014], [1.219, 9.087, 20.014], [1.734, 15.772, 20.014], [-0.808, 17.443, 20.014], [2.747, 11.594, 20.014], [0.721, 19.949, 20.014], [4.276, 14.1, 20.014], [1.219, 9.087, 22.126], [2.747, 11.594, 22.126], [0.205, 13.265, 22.126], [-2.337, 14.936, 22.126], [4.276, 14.1, 22.126], [1.734, 15.772, 22.126], [-0.808, 17.443, 22.126], [3.263, 18.278, 22.126], [0.721, 19.949, 22.126], [0.712, 11.176, 22.126], [2.241, 13.683, 22.126], [-0.301, 15.354, 22.126], [-2.843, 17.025, 22.126], [3.77, 16.189, 22.126], [1.228, 17.86, 22.126], [-1.314, 19.532, 22.126], [-1.83, 12.847, 22.126], [0.214, 22.038, 22.126]]}, "run_times": ["search of a film's placings with PET-MAD (138 atoms): 123 s on 16 vCPUs (AMD EPYC).", "r²SCAN+rVV10 relaxation of a slab, 5 runs (66 to 138 atoms): 35 to 371 s each on 16 vCPUs (AMD EPYC).", "r²SCAN+rVV10 levels of a slab (138 atoms): 53 s on 16 vCPUs (AMD EPYC)."]}